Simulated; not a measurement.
{"material": "amorphous SiO₂/largely crystalline HfO₂ with an oxide layer of 75% Yb and 25% Ba", "family": "dipole layers between amorphous silica and largely crystalline hafnia", "design": {"dopant": "Ba", "codopant": "Yb", "share": 75}, "added_cations_1e14_per_cm2": {"Ba": 1.81, "Yb": 5.44}, "method": "Learned potentials made this structure. NEP89 quenched the two films, and PET-MAD relaxed them, and then, with every mass set to 25 u, melted the middle of the stack at 5000 K, held it at 3200 K for 4.5 ps, cooled it to 1400 K in 9 ps and then to 100 K, and relaxed it. r²SCAN in VASP at 420 eV (PAW, Γ point, dipole correction) then relaxed it for up to 12 steps, towards 0.12 eV/Å. Atoms tagged 0 stayed where the potentials put them, and those tagged 2 moved as one body. A threshold shift is the vacuum step of a blank, which is the same stack with a layer of HfO₂, less this stack's. The learned potential is poor for open 4f shells, so it melted Lu in place of Yb, and only the DFT relaxation tells the two apart. There Yb is trivalent, with its 4f electrons held in the core, so their levels are left out of the gap. Our DFT code has no PAW file of Eu, Gd or Yb with 4f in the core, so VASP calculated these cells. The undoped ones are our DFT code's.", "check_against_measurements": "This method missed its check: for six elements, differences between mean shifts were 0.32 V off, where 0.25 was allowed and predicting no change gives 0.44. That supports a large change's direction, and not its size. The other quantities are unchecked. No measured shift was compared for Ba. No measured shift was compared for Yb.", "limits": "There is no silicon channel, gate metal or fixed charge, and the layer was put at the interface by hand. The potentials have no explicit long-range electrostatics. PET-MAD's energies favour large dipoles more than r²SCAN's do, so it probably exaggerates differences between layers. The slab's free faces can set its gap. The melt's height is fixed by an assumed volume for each oxide, which the added thickness mostly repeats.", "note": "This is one small glass. Its step scatters from glass to glass by 0.6 to 1.2 V, depending on the layer, so only the mean of many is a prediction. A state's shares are of its weight inside VASP's PAW spheres, and another division would give other shares.", "zero_of_the_shifts": "The blank only adds HfO₂ to HfO₂, which should shift nothing, yet its vacuum step lies 0.26 ± 0.05 V from that of the stack with no layer, for an unknown cause. So the zero of these shifts is unsure by about that much, and those from the blank were mostly more negative than the measured ones.", "threshold_shift_of_all_cells_V": {"mean": -0.688, "standard_error": 0.084, "cells": 128, "mean_from_the_stack_with_no_layer": -0.423}, "r2SCAN": {"vacuum_step_hafnia_less_silica_eV": -0.814, "slab_gap_eV": 4.071, "highest_filled_state_shares": {"O": 0.98, "Si": 0.01, "Hf": 0.0, "Yb": 0.0, "Ba": 0.01}, "lowest_empty_state_shares": {"O": 0.45, "Si": 0.32, "Hf": 0.07, "Yb": 0.15, "Ba": 0.01}, "threshold_shift_V": -0.555, "largest_force_left_eV_per_angstrom": 0.301, "dopants": {"Ba": {"effective_coordination_number": 5.1, "oxygen_bond_angstrom": 2.7, "share_of_its_oxygens_on_Si": 0.82, "share_of_its_oxygens_on_Hf": 0.27}, "Yb": {"effective_coordination_number": 4.99, "oxygen_bond_angstrom": 2.21, "share_of_its_oxygens_on_Si": 0.52, "share_of_its_oxygens_on_Hf": 0.56}}, "Si_O_Si_bridges": 41, "oxygens_on_one_Si": 14, "O_O_bonds": 0}, "structure_from_the_learned_potentials": {"cell_angstrom": [10.5, 10.5, 29.0], "elements": "O O Si O O O O Si Si O O Si O O O Si O O Si Si Si O O Si O O O Si O O Si Si O O O O O Si Si O O O Si Si O O Si O O Si O O O O O O O O O Si O Si Si O O O O Si Si O O Si Hf O O O Hf Hf O O O Hf O Hf O Hf Hf O O Hf Hf O O O O Hf O O O O Hf Hf O Hf Hf O O O O O O O O O Hf Hf Hf Hf O O O O O Hf O O Hf O O O O Hf O O O Hf Hf O O O Hf O O O O O O Yb Yb O Yb O Ba O Ba O Yb O O Yb Yb O O", "tags": "1000101110101100011011011111001100111011010100010001010111100101000010001122121211112122222221222112121221121122111212221221111111121222112212211111111111111111111", "positions_angstrom": [[9.673, 2.639, 10.386], [0.514, 7.755, 7.941], [7.578, 5.099, 5.979], [5.448, 2.96, 7.333], [10.168, 0.28, 11.366], [6.96, 9.418, 5.762], [0.199, 6.427, 12.294], [6.827, 0.862, 12.165], [2.933, 0.361, 9.414], [1.35, 4.02, 5.395], [4.054, 2.92, 14.343], [0.034, 3.964, 6.379], [1.502, 1.149, 9.861], [5.648, 7.646, 12.228], [3.249, 5.728, 5.625], [6.077, 6.374, 8.233], [7.47, 6.648, 5.405], [9.793, 6.207, 9.736], [10.302, 1.123, 10.009], [3.808, 7.034, 6.389], [5.745, 4.604, 10.48], [5.215, 4.996, 11.971], [5.039, 7.69, 5.56], [0.013, 2.24, 15.292], [1.106, 2.588, 14.091], [6.641, 8.957, 10.098], [6.423, 1.001, 10.61], [4.865, 6.368, 12.925], [6.71, 7.757, 7.666], [0.316, 5.029, 7.571], [5.948, 10.341, 9.566], [4.005, 1.504, 13.583], [4.504, 6.445, 7.763], [2.979, 3.756, 7.466], [8.527, 0.239, 17.952], [2.919, 1.256, 12.444], [7.901, 2.136, 12.36], [4.164, 3.02, 8.29], [8.401, 3.262, 11.21], [8.865, 4.708, 11.8], [4.05, 3.232, 5.142], [1.886, 5.969, 9.406], [5.555, 2.891, 5.727], [9.412, 6.239, 11.324], [9.461, 0.794, 8.573], [3.743, 1.508, 8.699], [9.966, 0.881, 7.044], [4.334, 10.12, 9.969], [0.534, 10.145, 6.731], [2.902, 4.169, 5.875], [2.411, 9.718, 8.47], [6.1, 6.032, 9.798], [6.595, 4.036, 5.215], [7.028, 3.631, 10.411], [0.008, 2.388, 6.767], [1.098, 2.224, 16.597], [8.232, 7.362, 11.615], [4.003, 8.431, 15.431], [3.621, 0.377, 14.822], [0.559, 6.25, 8.582], [9.084, 4.483, 5.813], [6.966, 8.394, 11.603], [1.488, 8.949, 7.385], [4.514, 3.846, 9.683], [8.576, 0.774, 6.233], [6.12, 1.372, 5.552], [6.996, 5.216, 7.514], [7.029, 0.372, 6.488], [2.803, 9.419, 15.025], [2.605, 8.134, 6.499], [6.599, 0.377, 8.112], [6.583, 7.89, 6.042], [1.847, 1.7, 18.43], [5.72, 3.595, 18.118], [6.564, 5.449, 23.85], [1.645, 0.201, 22.044], [4.326, 3.585, 19.666], [2.756, 8.948, 22.326], [8.278, 1.9, 20.133], [9.422, 3.7, 21.845], [7.172, 5.707, 16.581], [2.266, 5.677, 17.971], [5.6, 8.867, 20.065], [9.618, 3.798, 19.648], [4.121, 1.951, 23.814], [5.362, 6.871, 16.254], [0.169, 0.198, 23.431], [4.175, 0.202, 21.85], [9.37, 1.951, 23.805], [2.759, 1.951, 22.334], [8.006, 5.449, 22.322], [9.368, 5.454, 23.801], [6.565, 8.944, 23.85], [3.01, 1.889, 20.161], [1.312, 1.949, 23.858], [5.42, 0.196, 23.435], [4.172, 3.698, 21.85], [0.66, 10.256, 18.549], [0.341, 4.857, 18.469], [6.891, 3.697, 22.043], [4.641, 7.107, 19.846], [5.419, 7.196, 23.428], [1.038, 7.317, 17.916], [5.42, 3.697, 23.436], [8.007, 1.948, 22.328], [8.284, 5.292, 20.096], [2.994, 5.488, 19.926], [1.642, 3.699, 22.044], [5.508, 5.253, 20.04], [6.401, 8.681, 16.467], [9.419, 7.198, 21.839], [6.892, 0.198, 22.04], [8.315, 3.542, 18.141], [6.003, 0.02, 18.33], [6.983, 1.894, 18.283], [0.167, 3.699, 23.433], [7.26, 8.826, 18.468], [2.756, 5.451, 22.328], [1.311, 5.452, 23.852], [9.423, 0.203, 21.843], [10.162, 0.645, 14.953], [4.17, 7.196, 21.844], [6.564, 1.945, 23.854], [4.559, 0.114, 19.824], [6.186, 7.036, 18.429], [0.302, 2.08, 19.612], [9.521, 0.308, 19.732], [5.543, 1.911, 19.883], [6.476, 1.612, 16.352], [3.882, 5.425, 16.61], [2.964, 9.02, 20.162], [0.167, 7.198, 23.425], [8.333, 9.208, 20.164], [1.638, 7.199, 22.033], [4.122, 8.947, 23.8], [8.006, 8.948, 22.32], [6.966, 5.121, 18.548], [3.398, 0.219, 18.056], [6.89, 7.198, 22.033], [1.313, 8.946, 23.85], [2.184, 8.893, 18.279], [9.371, 8.95, 23.796], [4.12, 5.452, 23.806], [3.644, 7.44, 18.092], [5.574, 6.16, 14.374], [10.191, 7.694, 15.282], [1.783, 9.501, 16.291], [0.936, 0.579, 13.032], [9.816, 6.23, 16.78], [5.586, 1.178, 13.186], [5.292, 10.424, 16.32], [1.861, 9.142, 13.74], [2.132, 4.543, 11.255], [9.354, 3.298, 15.451], [6.916, 3.644, 14.836], [2.879, 3.472, 18.043], [1.25, 6.961, 14.022], [8.883, 7.987, 17.64], [7.274, 9.809, 12.451], [10.0, 9.488, 16.452], [2.602, 3.712, 15.665], [3.249, 6.373, 13.051], [1.333, 5.464, 15.822]]}, "structure_after_r2SCAN": {"cell_angstrom": [10.5, 10.5, 29.0], "elements": "O O Si O O O O Si Si O O Si O O O Si O O Si Si Si O O Si O O O Si O O Si Si O O O O O Si Si O O O Si Si O O Si O O Si O O O O O O O O O Si O Si Si O O O O Si Si O O Si Hf O O O Hf Hf O O O Hf O Hf O Hf Hf O O Hf Hf O O O O Hf O O O O Hf Hf O Hf Hf O O O O O O O O O Hf Hf Hf Hf O O O O O Hf O O Hf O O O O Hf O O O Hf Hf O O O Hf O O O O O O Yb Yb O Yb O Ba O Ba O Yb O O Yb Yb O O", "tags": "1000101110101100011011011111001100111011010100010001010111100101000010001122121211112122222221222112121221121122111212221221111111121222112212211111111111111111111", "positions_angstrom": [[9.81, 2.648, 10.318], [0.514, 7.755, 7.941], [7.578, 5.099, 5.979], [5.448, 2.96, 7.333], [10.075, 0.204, 11.277], [6.96, 9.418, 5.762], [0.31, 6.387, 12.148], [7.004, 0.822, 12.098], [3.01, 0.32, 9.44], [1.35, 4.02, 5.395], [4.276, 3.109, 13.82], [0.034, 3.964, 6.379], [1.541, 1.041, 9.996], [5.696, 7.667, 12.027], [3.249, 5.728, 5.625], [6.077, 6.374, 8.233], [7.47, 6.648, 5.405], [9.761, 6.196, 9.666], [10.307, 1.085, 9.977], [3.808, 7.034, 6.389], [5.871, 4.552, 10.403], [5.462, 4.941, 11.92], [5.039, 7.69, 5.56], [0.434, 2.454, 14.7], [1.313, 2.716, 13.324], [6.794, 8.958, 10.026], [6.458, 0.969, 10.596], [5.052, 6.346, 12.759], [6.71, 7.757, 7.666], [0.316, 5.029, 7.571], [6.012, 10.304, 9.546], [4.206, 1.636, 13.205], [4.504, 6.445, 7.763], [2.979, 3.756, 7.466], [8.786, 0.501, 17.422], [3.29, 1.323, 11.944], [8.024, 2.13, 12.238], [4.164, 3.02, 8.29], [8.509, 3.254, 11.102], [8.901, 4.696, 11.746], [4.05, 3.232, 5.142], [1.878, 5.958, 9.406], [5.555, 2.891, 5.727], [9.475, 6.213, 11.263], [9.461, 0.794, 8.573], [3.743, 1.508, 8.699], [9.966, 0.881, 7.044], [4.413, 10.039, 9.883], [0.534, 10.145, 6.731], [2.902, 4.169, 5.875], [2.411, 9.718, 8.47], [6.15, 6.02, 9.778], [6.595, 4.036, 5.215], [7.159, 3.592, 10.251], [0.008, 2.388, 6.767], [1.601, 2.506, 15.927], [8.308, 7.323, 11.598], [4.383, 8.676, 14.874], [3.681, 0.621, 14.457], [0.559, 6.25, 8.582], [9.084, 4.483, 5.813], [7.077, 8.381, 11.524], [1.488, 8.949, 7.385], [4.583, 3.833, 9.664], [8.576, 0.774, 6.233], [6.12, 1.372, 5.552], [6.996, 5.216, 7.514], [7.029, 0.372, 6.488], [3.085, 9.573, 14.556], [2.605, 8.134, 6.499], [6.599, 0.377, 8.112], [6.583, 7.89, 6.042], [2.17, 1.986, 17.842], [6.042, 3.865, 17.557], [6.92, 5.711, 23.264], [2.001, 0.463, 21.458], [4.656, 3.863, 19.099], [3.112, 9.21, 21.74], [8.596, 2.158, 19.577], [9.777, 3.962, 21.26], [7.716, 6.025, 16.161], [2.493, 5.971, 17.517], [5.92, 9.16, 19.466], [9.915, 4.01, 19.111], [4.477, 2.213, 23.228], [5.633, 7.226, 15.868], [0.525, 0.46, 22.845], [4.53, 0.464, 21.264], [9.726, 2.213, 23.22], [3.114, 2.213, 21.749], [8.361, 5.71, 21.736], [9.724, 5.716, 23.216], [6.921, 9.206, 23.265], [3.329, 2.156, 19.581], [1.668, 2.211, 23.272], [5.776, 0.457, 22.849], [4.528, 3.96, 21.265], [0.923, 10.522, 17.952], [0.653, 5.086, 18.01], [7.247, 3.958, 21.457], [4.945, 7.403, 19.275], [5.775, 7.458, 22.842], [1.294, 7.577, 17.584], [5.775, 3.959, 22.85], [8.363, 2.21, 21.742], [8.612, 5.548, 19.536], [3.313, 5.778, 19.403], [1.998, 3.961, 21.459], [5.804, 5.541, 19.47], [6.755, 8.97, 15.923], [9.775, 7.46, 21.253], [7.248, 0.459, 21.455], [8.619, 3.787, 17.604], [6.233, 0.315, 17.688], [7.291, 2.152, 17.734], [0.523, 3.961, 22.848], [7.525, 9.149, 17.946], [3.111, 5.713, 21.742], [1.667, 5.713, 23.266], [9.779, 0.465, 21.257], [10.578, 0.831, 14.494], [4.526, 7.458, 21.258], [6.92, 2.207, 23.268], [4.851, 0.402, 19.226], [6.476, 7.307, 17.867], [0.602, 2.326, 18.992], [9.826, 0.574, 19.166], [5.857, 2.178, 19.312], [6.867, 1.912, 15.797], [4.219, 5.713, 16.228], [3.315, 9.262, 19.624], [0.522, 7.46, 22.84], [8.634, 9.494, 19.61], [1.994, 7.461, 21.448], [4.478, 9.209, 23.215], [8.361, 9.21, 21.734], [7.289, 5.379, 18.033], [3.606, 0.484, 17.53], [7.245, 7.46, 21.447], [1.669, 9.208, 23.265], [2.449, 9.156, 17.803], [9.727, 9.211, 23.21], [4.476, 5.713, 23.22], [3.955, 7.783, 17.514], [5.876, 6.255, 14.143], [10.413, 7.9, 14.88], [2.056, 9.498, 15.794], [1.223, 0.663, 12.554], [10.001, 6.516, 16.416], [5.791, 1.072, 13.183], [5.713, 10.725, 15.584], [2.183, 9.246, 13.248], [2.219, 4.415, 11.232], [9.779, 3.493, 14.938], [7.397, 3.99, 14.44], [3.196, 3.752, 17.523], [1.468, 7.129, 13.714], [9.168, 8.3, 17.194], [7.429, 9.768, 12.389], [10.278, 9.728, 15.979], [3.089, 4.13, 15.224], [3.445, 6.253, 12.963], [1.642, 5.742, 15.468]]}, "run_times": ["melt and quench of 2 cells with the learned potential PET-MAD, 64 runs (163 atoms): 3,443 to 9,035 s each on 4 vCPUs (AMD EPYC, Intel Xeon).", "r²SCAN relaxation in VASP, 128 runs (163 atoms): 1,469 to 5,126 s each on 16 vCPUs (AMD EPYC, Intel Xeon).", "HSE06 single point in VASP, 4 runs (163 atoms): 1,320 to 2,649 s each on 16 vCPUs (AMD EPYC, Intel Xeon)."]}